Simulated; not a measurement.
{"formula": "K2MgI2Br2", "space_group": "C2/m", "property": "refractive index and optical absorption", "method": {"name": "r²SCAN+rVV10 by independent particles, moved to HSE06's gap, without excitons, local fields, phonons or spin–orbit coupling", "program": "dft", "known_error": "In our tests on 54 crystals with direct gaps over 1.2 eV, it missed the refractive index measured below the gap by 3% on average, while Abbe numbers were about a quarter too high, and absorption near the edge was often only half the measured."}, "notes": ["If p, d or f levels of I form a band edge, spin–orbit coupling mixes them, which can shrink the spread between polarisations.", "The onsets rest on HSE06's gap, which is too narrow in such halides, and leave out excitons, which lower a real edge and so take back part of that error. In our tests on five, that gap lay from 1.5 eV under the measured edge of absorption to 0.3 above it.", "The remaining notes are on the crystal's structure and ground state.", "The gap of a halide in r²SCAN+rVV10 is typically 25 to 35% too narrow, by our tests.", "With spin–orbit coupling a gap in r²SCAN+rVV10 is usually too narrow, so it needn't be nearer the real one than the gap without."], "caution": "Some of these results are doubtful; see the notes after them.", "structure": {"cell": {"a": 16.064, "b": 4.371, "c": 8.085, "beta": 119.98}, "sites": [["K", "4i", 0.1537, 0, 0.6143], ["Mg", "2a", 0, 0, 0], ["I", "4i", 0.4739, 0, 0.2281], ["Br", "4i", 0.1814, 0, 0.2362]], "relaxed_in": "r²SCAN+rVV10", "starting_structure": "a calculated one from the Alexandria database"}, "values": {"refractive_index_at_long_wavelengths": 1.81, "electronic_permittivity": 3.26, "refractive_index_at_589_nm": 1.85, "refractive_index_at_589_nm_by_polarisation": {"nearly perpendicular to the bc plane": 1.82, "at 7° from c": 1.86, "along b": 1.87}, "birefringence_at_long_wavelengths": 0.037, "birefringence_at_589_nm": 0.044, "abbe_number": 27, "onset_of_direct_absorption_at_1_per_μm_eV": 4.73, "onset_above_band_gap_eV": 0.15, "onset_of_direct_absorption_at_10_per_μm_eV": 5.34, "direct_absorption_at_589_nm_per_μm": 0, "efficiency_of_an_ideal_solar_cell_0.5_μm_thick_by_direct_absorption_percent": 0.0}, "ground_state": {"method": "r²SCAN+rVV10", "program": "dft", "energy_above_hull_meV_per_atom": 65, "magnetic_order": "none"}, "notes_on_the_results": {"notes": ["Every transition is moved up by 0.36 eV, which makes the least direct gap 4.64 eV, as in HSE06. The band gap in HSE06 is 4.58 eV, and without phonons nothing is absorbed between the two.", "The transition across r²SCAN+rVV10's least direct gap, at Γ, is allowed: its Kane energy 2|p|²/m is 2.91 eV, as a mean over polarisations.", "Some polarisation reaches 1 per μm at 4.65 eV, and at 5.06 eV all of them do, a spread of 0.40 eV. The first polarisation lies at 10° from c and the last nearly perpendicular to the bc plane, 89° apart.", "Up to 12 eV, the mean ε₂, smoothed by 0.1 eV, has a peak of 7.0 at 7.8 eV.", "Spin–orbit coupling, which is left out, narrows the least direct gap by 0.23 eV, and may move the onsets by as much."]}, "run_times": {"this_property": ["HSE06 single point with band energies (7 atoms, 36 k-points, bands at 5 k-points): 19 s on 16 vCPUs (Intel Xeon).", "r²SCAN+rVV10 single point with independent-particle optics (7 atoms, 64 k-points, 32-point k-mesh for the optics, 81 bands, k·p interpolation between the k-points): 43 s on 4 vCPUs (Intel Xeon).", "r²SCAN+rVV10 single point with independent-particle optics (7 atoms, 64 k-points, 1 k-point for the optics, 21 empty bands): 28 s on 4 vCPUs (Intel Xeon).", "Together these used 9.8 vCPU-minutes."]}}